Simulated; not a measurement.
{"formula": "Cu2CdGeSeS3", "space_group": "Cm", "property": "point defect", "of": {"defect": "N on Se's site"}, "method": {"name": "DD-RSH-CAM supercell at one k-point, with the atoms held where r²SCAN left them after a search in PBEsol, and corrected for its size", "program": "VASP 6.6.1, with our DFT code for the band gap and the permittivities, and pydefect 0.10.1 for the correction", "known_error": "Four deep acceptors' levels were 0.4 to 1.2 eV deeper than measured."}, "notes": ["Charges from +1 to −1 were calculated, in a supercell of 48 atoms whose images lie 10.3 Å apart. There, at one mean-value k-point, away from Γ, VASP relaxed eight defect structures with PBEsol, and then, with r²SCAN, the best at each charge that the defect held. A relaxation stops, often at its first step in the second functional, once it is predicted to gain under 4 meV more in the first or 8 meV in the second, and that gain is counted. One that runs out of steps may have up to 50 meV left. The size correction (after Kumagai and Oba) uses a static permittivity of 11.4 to 11.7 by axis.", "Only the nearest neighbours are listed, so longer bonds may be left out.", "The remaining notes are on the crystal's structure and ground state.", "r²SCAN puts Cu's and Ag's filled d levels too high, so such a compound's gap is typically 0.6 to 1.1 eV too narrow, and can close."], "caution": "Some of these results are doubtful; see the notes after them.", "structure": {"cell": {"a": 7.872, "b": 7.862, "c": 6.581, "beta": 126.17}, "sites": [["Cu", "4b", 0, 0.2353, 0], ["Cd", "2a", 0.4909, 0, 0.4775], ["Ge", "2a", 0.9838, 0, 0.4829], ["Se", "2a", 0.3571, 0, 0.762], ["S", "2a", 0.8914, 0, 0.7488], ["S", "4b", 0.3561, 0.2743, 0.2184]], "relaxed_in": "r²SCAN", "starting_structure": "a calculated one from the Open Quantum Materials Database"}, "values": {"host_band_gap_eV": 1.87, "stable_charges": [0, -1], "transition_levels": [{"charges": "0/-1", "above_valence_band_eV": 1.1, "below_conduction_band_eV": 0.77}]}, "ground_state": {"method": "r²SCAN", "program": "our DFT code", "energy_above_hull_meV_per_atom": 14, "magnetic_order": "none"}, "notes_on_the_results": {"notes": ["VASP then ran DD-RSH-CAM on two of the defect's structures and on the perfect cell, with the atoms held. Those are the states that were stable in r²SCAN or might become so, and the hybrid hasn't tested any other charge. The valence-band top is the perfect cell's highest level, moved by r²SCAN's step from its k-point to the true top, and the gap of 1.9 eV is DD-RSH-CAM's by our DFT code. DD-RSH-CAM's share of exact exchange falls from 100% at short range to 11% at long range, which is the inverse of the crystal's electronic permittivity, and is half way between at 0.4 Å. In our tests DD-RSH-CAM gives Cu₂O its measured gap, but makes those of CuCl, CuBr and CuI 0.5 to 0.8 eV too wide.", "As the Fermi level rises through the gap, the defect's charge goes from 0 to −1. (0/−1) lies 1.10 eV above the valence-band top and 0.77 eV below the conduction-band bottom. No positive state was found to be stable in the gap.", "Counting from the valence-band top, the study from r²SCAN's energies, in HSE06's gap of 1.4 eV, has (0/−1) shallow, about 0.064 eV from the valence-band top by a hydrogen-like model.", "At a charge of −1, it has 1 Ge at 1.83 Å, 2 Cu at 2.00 Å and 1 Cd at 2.21 Å, where Se had 1 Ge at 2.37 Å, 2 Cu at 2.44 Å and 1 Cd at 2.63 Å. At a charge of 0, with one unpaired electron and 89% of the atoms' spin on one Cu, it has 1 Ge at 1.84 Å, 2 Cu at 1.98 Å and 1 Cd at 2.23 Å, where Se had 1 Ge at 2.37 Å, 2 Cu at 2.44 Å and 1 Cd at 2.63 Å.", "At a charge of 0, DD-RSH-CAM leaves a force of 1.3 eV/Å, net of any in the perfect cell, on an atom, so that state might gain up to some tenths of an eV by relaxing."]}, "run_times": {"this_property": ["Our DFT code, r²SCAN DFPT permittivity and Born charges with their ground state (8 atoms, 245 k-points, further k-points of its own for the field's response): 9.6 min on 4 vCPUs (Intel Xeon Platinum 8488C).", "Our DFT code, RPA@r²SCAN dielectric matrix at one q-point with its ground state (8 atoms, 4 k-points, 686 empty bands, 150 eV screening cutoff): 19 s on 16 vCPUs (Intel Xeon).", "Our DFT code, DD-RSH-CAM single point (8 atoms, 100 k-points): 2.3 min on 16 vCPUs (Intel Xeon).", "Our DFT code, DD-RSH-CAM's screened stand-in single point with band energies (8 atoms, 100 k-points, bands at 2 k-points): 1.9 min on 16 vCPUs (Intel Xeon).", "Our DFT code, r²SCAN single point (8 atoms, 60 k-points): 10 s on 4 vCPUs (Intel Xeon 6975P-C).", "Our DFT code, HSE06 single point with band energies (8 atoms, 100 k-points, bands at 2 k-points): 41 s on 16 vCPUs (AMD EPYC).", "Our DFT code, r²SCAN single point with band energies (8 atoms, 128 k-points, bands at 4 k-points): 9 s on 4 vCPUs (AMD EPYC).", "Our DFT code, r²SCAN DFPT Γ-point phonons, permittivity and Born charges with their ground state (8 atoms, 245 k-points, further k-points of its own for the field's response): 5.5 min on 4 vCPUs (AMD EPYC 9R45).", "pydefect, finite-size charge corrections, 8 runs: 2 to 3 s each on 4 vCPUs (AMD EPYC), summing to 17 s.", "Its runs, timed or not, include those on the perfect crystal, and the semilocal search for the defect's structures."]}}